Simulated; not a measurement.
{"formula": "Ge4TeSe3", "space_group": "Pmn2_1", "property": "point defect", "of": {"defect": "Te vacancy"}, "method": {"name": "DD-RSH-CAM supercell at one k-point, with the atoms held where r²SCAN+rVV10 left them after a search in PBEsol, and corrected for its size", "program": "VASP 6.6.1, with our DFT code for the band gap and the permittivities, and pydefect 0.10.1 for the correction", "known_error": "Seven anion vacancies' levels were 0.2 eV from measured ones on average."}, "notes": ["Charges from +2 to 0 were calculated, in a supercell of 64 atoms whose images lie 11.6 Å apart. There, at one mean-value k-point, away from Γ, VASP relaxed seven defect structures with PBEsol, and then, with r²SCAN+rVV10, the best at each charge that the defect held. A relaxation stops, often at its first step in the second functional, once it is predicted to gain under 4 meV more in the first or 8 meV in the second, and that gain is counted. One that runs out of steps may have up to 50 meV left. The size correction (after Kumagai and Oba) uses a static permittivity taken as 55 to over 200 by axis. In our DFT code's perturbation theory with r²SCAN a polar vibration is imaginary, at 63i cm⁻¹, so the crystal has no static permittivity of its own, and that vibration is taken as real and very soft.", "Only the nearest neighbours are listed, so longer bonds may be left out.", "The remaining notes are on the crystal's structure and ground state.", "Without spin–orbit coupling, a narrow gap in r²SCAN+rVV10 of a compound of Sb, Te, Hg or Tl can be too wide as well as too narrow."], "caution": "Some of these results are doubtful; see the notes after them.", "structure": {"cell": {"a": 11.43, "b": 5.817, "c": 5.823}, "sites": [["Ge", "2a", 0, 0.2087, 0], ["Ge", "2a", 0, 0.7597, 0.4687], ["Ge", "4b", 0.2452, 0.712, 0.9689], ["Te", "2a", 0, 0.2449, 0.5223], ["Se", "2a", 0, 0.7632, 0.0276], ["Se", "4b", 0.2495, 0.2698, 0.0242]], "relaxed_in": "r²SCAN+rVV10", "starting_structure": "a calculated one from the Alexandria database"}, "values": {"host_band_gap_eV": 0.69, "stable_charges": [0], "further_charges_may_be_stable": true, "transition_levels": []}, "ground_state": {"method": "r²SCAN+rVV10", "program": "our DFT code", "energy_above_hull_meV_per_atom": 69, "magnetic_order": "none"}, "notes_on_the_results": {"notes": ["By its imaginary polar vibration the perfect crystal would distort at 0 K, and these numbers are for the undistorted form.", "VASP then ran DD-RSH-CAM on two of the defect's structures and on the perfect cell, with the atoms held. Those are the states that were stable in r²SCAN or might become so, and the hybrid hasn't tested any other charge. The valence-band top is the perfect cell's highest level, moved by r²SCAN's step from its k-point to the true top, and the gap of 0.7 eV is DD-RSH-CAM's by our DFT code. These values leave out spin–orbit coupling, which narrows the ground state's gap by 0.05 eV. DD-RSH-CAM's share of exact exchange falls from 100% at short range to 3% at long range, which is the inverse of the crystal's electronic permittivity, and is half way between at 0.4 Å.", "The defect is neutral at every Fermi level, with no level found in the gap. No positive state was found to be stable in the gap (though the crossing (+1/0) lies only 0.04 eV inside the valence band). No negative state was found to be stable in the gap.", "Counting from the valence-band top, the study from r²SCAN+rVV10's energies, in HSE06's gap of 0.9 eV, has (+1/0) at 0.02 eV. That puts (+1/0) 0.87 eV below HSE06's conduction-band bottom.", "At a charge of 0, one Ge atom nearby moves 1.0 Å towards the site, and then has 2 Se at 2.57 to 2.62 Å and 2 Ge at 2.96 Å.", "No run was made at a negative charge, since the search stops where PBEsol shows no level of the defect's own for more electrons, so such a state isn't ruled out."]}, "run_times": {"this_property": ["Our DFT code, r²SCAN DFPT permittivity and Born charges with their ground state (16 atoms, 100 k-points, 800-point k-mesh for the density and further k-points of its own for the field's response): 52 s on one H100 GPU.", "Our DFT code, RPA@r²SCAN dielectric matrix at one q-point with its ground state (16 atoms, 2 k-points, 1,615 empty bands, 150 eV screening cutoff): 59 s on 16 vCPUs (AMD EPYC).", "Our DFT code, DD-RSH-CAM single point (16 atoms, 75 k-points): 3.1 min on 32 vCPUs (AMD EPYC).", "Our DFT code, DD-RSH-CAM's screened stand-in single point with band energies (16 atoms, 75 k-points, bands at 4 k-points): 4.8 min on 32 vCPUs (AMD EPYC).", "Our DFT code, r²SCAN single point, 2 runs (16 atoms): 22 s (24 k-points) and 40 s (100 k-points) on 4 vCPUs (Intel Xeon 6975P-C).", "Our DFT code, r²SCAN single point with band energies, 6 runs (16 atoms): from 28 s (64 k-points, bands at 30 k-points) to 87 s (64 k-points, bands at 78 k-points) on 4 vCPUs, summing to 5.7 min.", "Our DFT code, HSE06 single point with band energies (16 atoms, 75 k-points, bands at 4 k-points): 3.4 min on 32 vCPUs (AMD EPYC).", "Our DFT code, r²SCAN DFPT Γ-point phonons, permittivity and Born charges with their ground state (16 atoms, 100 k-points, 800-point k-mesh for the density and further k-points of its own for the field's response): 27 min on 16 vCPUs (AMD EPYC).", "pydefect, finite-size charge corrections, 7 runs: 3 s each on 4 vCPUs (AMD EPYC), summing to 21 s.", "Its runs, timed or not, include those on the perfect crystal, and the semilocal search for the defect's structures."]}}